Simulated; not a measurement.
{"fragment": "CH", "formula": "CH", "face": "NbSi₂(10-12)", "about": "Part of a network of reactions for the thermal atomic layer deposition of NbSi2 on itself. The slab was cut from the crystal at rev-vdW-DF2's lattice (a = 4.810, c = 6.607 Å), and is 7.6 Å thick, with its lowest 52% of atoms held and Si outermost. In rev-vdW-DF2 it had the lowest surface energy, by only 1 to 3%, of 24 endings of 6 low-index faces that aren't polar, each in its smallest cell, at chemical potentials midway between those of the film's equilibria with its two neighbouring solids. In rev-vdW-DF2's tests of this slab with Cl, CO and an adatom, a finer k-mesh than the energies' moved an energy of adsorption by up to 0.006 eV (0.5%), a wider cell (where the site was the same) by 0.01 eV (1.0%), and more held layers by 0.03 eV (2.5%), where the percentages are of those energies' mean size.", "method": "Plane-wave PAW DFT. rev-vdW-DF2 made the structures and vibrations, from starts that learned potentials proposed, and r²SCAN+rVV10, optB88-vdW and RPBE are single points on those structures. optB88-vdW is close kin to rev-vdW-DF2, so their agreement shows little, and RPBE has no dispersion, so it binds large fragments too weakly. A star marks what is adsorbed. Each fragment is alone in its cell on a clean face, where a film that grows is crowded and rough. Energies are electronic, with no zero-point energy unless they say so. The slab is Nb27Si60, with its lowest 45 atoms held, in a cell of 1.53 nm² by 22.5 Å, with a dipole correction. Its k-mesh is 2×2 shifted for structures and 3×3 shifted for energies, which are extrapolated from a Gaussian smearing of 0.2 eV. Each energy had a search for lower electronic states. rev-vdW-DF2's also tested for a magnet, and the other methods have spin only where it found one. Free molecules and solids were relaxed in rev-vdW-DF2 too, in cells and meshes of their own, and each method has one cutoff for them and the slab. Atoms count as bonded within 1.22 times the sum of their covalent radii plus 0.1 Å, and hollows of different stacking aren't told apart. Wavenumbers are with the slab held still, so by the reduced mass the stretch of a bond to one of its atoms is too low, by up to about half where that atom is much the lighter.", "search": "The learned potential PET-MAD relaxed 32 starts, which were made by docking it at random sites. It then tried 16 changes to the lowest. Another learned potential relaxed 48 more starts. DFT relaxed 3 of the proposed structures.", "known_errors": ["Against 9 binding energies of H, O and small molecules on Ru, Rh and Ir, derived from measurements, the mean absolute error was 0.33 eV (29% of the mean size) in rev-vdW-DF2, 0.49 (43%) in r²SCAN+rVV10, 0.33 (29%) in optB88-vdW and 0.29 (25%) in RPBE. In rev-vdW-DF2, all of them were too strong. RPBE's error is mostly that of NH₃ and two alkanes, which it binds too weakly or not at all. In rev-vdW-DF2, 7 differences between them of over 0.2 eV (0.61 on average) were 25% off, and 100% had the right sign. So rev-vdW-DF2 missed our pass mark (0.2 eV and 25%, with differences under 50% off and 85% right in sign). Trends between faces are barely tested. No measured case had a halogen, a precursor or a large ligand, or was on Mo or a compound.", "A random 75 early fragments were searched again, about three times as hard and from another seed. In rev-vdW-DF2 that found a state over 0.1 eV lower (3% of a mean formation energy) in 6 of them, by at most 0.8 eV. The larger ones among them had had about 50 to 65 starts on PET-MAD, where later ones have 112."], "formation_energy_eV": {"reaction": "CH4(g) → CH* + 1.5 H2(g)", "rev-vdW-DF2": 0.73, "r²SCAN+rVV10": 0.79, "optB88-vdW": 0.71, "RPBE": 1.12, "range": "0.41 eV, 49% of their mean size (0.08 eV without RPBE)", "signs": "agree"}, "in_rev-vdW-DF2": {"bonded": "C to 1 Nb and 2 Si", "bonds_to_the_slab_Å": {"C1–Si(s)": [1.83, 1.87], "C1–Nb(s)": [2.31]}, "own_bonds_Å": {"C1–H2": 1.1}, "bader_charge_e": -1.71, "bader_charges_e": {"C1": -1.78, "H2": 0.07}, "work_function_eV": {"clean": 4.98, "with_it": 4.88}, "d_band_centre_of_the_bonded_atoms_when_clean_eV": 0.59, "largest_move_of_a_slab_atom_Å": 0.55, "wavenumbers_cm-1": "337 546 626 652 866 3042", "poses_and_their_eV_above_it_on_the_structures_mesh": [["C to 1 Nb and 2 Si", 0.0], ["C to 1 Nb and 2 Si", 0.02], ["C to 2 Nb and 1 Si", 0.24]], "structure_Å": "C1 0.00 0.00 0.31; H2 0.43 -0.34 1.25; Nb(s) -0.14 -1.36 -1.56; Si(s) 0.82 1.32 -0.64; Si(s) -1.86 -0.02 0.10"}, "run_times": ["a search for a fragment's poses with the learned potential PET-MAD (89 atoms): 212 s on 16 vCPUs (Intel Xeon).", "relaxations with a learned potential, and not DFT (89 atoms): 7 s on one shared H100.", "rev-vdW-DF2 relaxation of a slab, 4 runs (87 to 89 atoms): 33 to 117 s each on 16 vCPUs (AMD EPYC, Intel Xeon).", "rev-vdW-DF2 single point on a slab, with a search for lower electronic states, 3 runs (87 to 89 atoms): 16 to 251 s each on 16 vCPUs (AMD EPYC).", "r²SCAN+rVV10 single point on a slab, with a search for lower electronic states, 2 runs (87 to 89 atoms): 126 to 278 s each on 16 vCPUs (AMD EPYC, Intel Xeon).", "optB88-vdW single point on a slab, with a search for lower electronic states, 2 runs (87 to 89 atoms): 36 to 41 s each on 16 vCPUs (AMD EPYC).", "RPBE single point on a slab, with a search for lower electronic states, 2 runs (87 to 89 atoms): 31 to 60 s each on 16 vCPUs (AMD EPYC, Intel Xeon).", "rev-vdW-DF2 force constants of an adsorbate by finite differences in the DFT code (89 atoms): 528 s on 16 vCPUs (Intel Xeon)."]}